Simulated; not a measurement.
{"formula": "K2USnTe4", "space_group": "P2/m", "property": "effective masses", "method": {"name": "r²SCAN+rVV10 without spin–orbit coupling or phonons, as the bare bands' conductivity masses, averaged over each edge's carriers at 300 K", "program": "The DFT code and BoltzTraP2 26.3.1"}, "notes": ["A carrier's mass is the harmonic mean over directions.", "The distance to the next band is the least at one k-point, among the states within 0.1 eV of the edge.", "The moments are held in their order, which a real crystal may have lost at 300 K. Another order, even of nearly the same energy, can halve or double a heavy mass.", "Values are capped at 50 mₑ. A heavier mass is only rough, and the interpolation's noise can make it far too light.", "In reality an actinide's 5f bands are much changed by spin–orbit coupling and by correlation, which are left out, so the figures for any edge that is made of them are only a rough guide.", "The remaining notes are on the crystal's structure and ground state.", "A partly filled 5f shell has several states in r²SCAN, and a calculation can end in one that is up to 0.1 eV per atom above the lowest, with another gap and another ranking of the magnetic orders.", "The ground state's moments on uranium are the spins alone, without the orbital moments that spin–orbit coupling brings. The real moments on uranium, and their order, may be quite different, or they may vanish.", "With moments on an open 5f shell, the gap in r²SCAN+rVV10 was typically one to two thirds of HSE06's in our tests, both without spin–orbit coupling, which may narrow them.", "With spin–orbit coupling a gap in r²SCAN+rVV10 is usually too narrow, so it needn't be nearer the real one than the gap without.", "r²SCAN+rVV10 can choose the wrong magnetic order, or give one to a crystal that really has none."], "caution": "Some of these results are doubtful; see the notes after them.", "structure": {"cell": {"a": 7.977, "b": 4.559, "c": 8.359, "beta": 107.72}, "sites": [["K", "1a", 0, 0, 0], ["K", "1e", 0.5, 0.5, 0], ["U", "1f", 0, 0.5, 0.5], ["Sn", "1g", 0.5, 0, 0.5], ["Te", "2m", 0.2304, 0, 0.7107], ["Te", "2n", 0.2497, 0.5, 0.2899]], "relaxed_in": "r²SCAN+rVV10", "starting_structure": "a calculated one from the Alexandria database"}, "values": {"electron_mass_mₑ": 7.6, "electron_masses_by_direction_mₑ": {"along b": 2.8, "at 4° from [10−1]": 33, "at 2° from [101]": "over 50"}, "electron_density_of_states_mass_mₑ": 6.7, "effective_density_of_conduction_states_at_300_K_per_cm3": 4.3e+20, "distance_to_the_next_conduction_band_of_its_spin_eV": 0.22, "hole_mass_mₑ": 1.1, "hole_masses_by_direction_mₑ": {"along b": 0.45, "at 3° from a": 2.2, "at 3° from the normal to the ab plane": 33}, "hole_density_of_states_mass_mₑ": 3.5, "effective_density_of_valence_states_at_300_K_per_cm3": 1.6e+20, "distance_to_the_next_valence_band_of_its_spin_eV": 0.01}, "ground_state": {"method": "r²SCAN+rVV10", "program": "dft", "energy_above_hull_meV_per_atom": 1, "magnetic_order": "antiferromagnetic"}, "notes_on_the_results": {"notes": ["Electrons: 2.76 mₑ along b, 32.7 at 4° from [10−1] and 290 at 2° from [101], with a harmonic mean of 7.57. Their density-of-states mass, with all bands and valleys, is 6.67 mₑ. At the edge's own wavevector, the next band of its spin lies 0.28 eV higher. Among the states within 0.1 eV of the edge, that vertical distance falls to about 0.22 eV.", "The gap of these bands, 0.51 eV, is well under HSE06's, 1.18, so their edges may be other states than the real ones, or have other shapes.", "The magnetic cell is twice as large as the crystal's primitive cell. That folds the bands, so the next band can be the same one, brought from another wavevector."], "on_the_method": {"known_error": "We have no test on magnets or on bands as narrow as its electrons', whose masses depend strongly on the functional, and whose real carriers often hop as small polarons."}}, "run_times": {"this_property": ["r²SCAN+rVV10 single point with band energies, 6 runs (16 atoms, 64 k-points, spin-polarised): from 3.7 min (bands at 258 k-points) to 8.5 min (bands at 320 k-points) on 16 vCPUs, summing to 38 min.", "BoltzTraP2, band interpolation and Boltzmann transport (16 atoms, 14 bands, 755 irreducible k-points): 26 s on 4 vCPUs (Intel Xeon).", "Together these used 10 vCPU-hours."]}}